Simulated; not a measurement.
{"formula": "BPS4", "space_group": "P222", "property": "Bader charges", "method": {"name": "r²SCAN+rVV10, with Bader's analysis of the density", "program": "our DFT code", "known_error": "In our tests on over 100 crystals, our DFT code's and VASP's mean charges of an element differed by 0.01 e in the median, and by about 0.3 e at most, in perchlorates, where our DFT code's match a calculation with all the electrons."}, "notes": ["A Bader charge is not an oxidation state: in a salt it's usually smaller, and in an alloy it also counts how the atoms share the space.", "Our own script averages the atoms' charges, and gives any maximum of the density on a bond between two like atoms of a non-metal or metalloid to those atoms.", "The remaining notes are on the crystal's structure and ground state.", "The gap in r²SCAN+rVV10 is typically 20 to 30% too narrow, by our tests."], "caution": "The crystal's structure or ground state is in some doubt; see the notes after the results.", "structure": {"cell": {"a": 5.27, "b": 5.265, "c": 9.187}, "sites": [["B", "1a", 0, 0, 0], ["B", "1g", 0, 0.5, 0.5], ["P", "1b", 0.5, 0, 0], ["P", "1d", 0, 0, 0.5], ["S", "4u", 0.2042, 0.2667, 0.3871], ["S", "4u", 0.2351, 0.2033, 0.8863]], "relaxed_in": "r²SCAN+rVV10", "starting_structure": "a calculated one from the Open Quantum Materials Database"}, "values": {"mean_charges_e": {"B": 1.64, "P": 1.58, "S": -0.8}, "mean_basin_volumes_Å3": {"B": 3.8, "P": 10.7, "S": 28.3}}, "ground_state": {"method": "r²SCAN+rVV10", "program": "our DFT code", "energy_above_hull_meV_per_atom": 12, "magnetic_order": "none"}, "notes_on_the_results": {"notes": ["The remaining notes are on the crystal's structure and ground state.", "The crystal lies 12 meV per atom above another structure of this formula, one from our own calculations in space group P2_1/c, whose strongest bonds, judged by their lengths, form layers."]}, "run_times": {"this_property": ["Our DFT code, r²SCAN+rVV10 single point with Bader charges (12 atoms, 150 k-points): 28 s on 4 vCPUs (AMD EPYC)."]}}